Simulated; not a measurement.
{"formula": "Ca2TiO4", "space_group": "Pnma", "property": "band gap's change with temperature", "method": {"name": "the non-adiabatic theory of Allen, Heine and Cardona, with r²SCAN's electrons and harmonic phonons from displaced atoms in a supercell, and a learned potential's thermal expansion", "program": "VASP 6.6.1, with our DFT code for the Born charges, the electronic permittivity and the expansion's effect on the gap; UPET 0.3.1 for the learned potentials; phonopy 4.13.0 to test the phonons; and our own scripts for the force constants, the longest polar waves, Fröhlich's estimate and the expansion", "known_error": "In our tests on tetrahedral group IV, III–V and II–VI semiconductors, 12 slopes near 300 K were typically 12% off measurement, mostly too gentle, and 15 zero-point shifts 40% off (most against the values in Miglio et al., arXiv:2011.12765), mostly too large in size, but other crystals may err far more: in LiH the method missed nearly all of the gap's measured fall from 0 to 300 K."}, "notes": ["Each shift, and each change of the cell, is from the static crystal, whose atoms are at rest. A band edge's shift is positive upward in energy. The edges' wave vectors are the ground state's, and a real or warm crystal may order its valleys otherwise. Excitons, spin–orbit coupling and the phonons' anharmonicity are left out.", "The thermal expansion is by the quasi-harmonic approximation to first order, in the learned potential PET-OMAD, on a structure that the potential relaxed and DFT didn't. Its strains are put on the cell that is given, and DFT gives their effect on the gap.", "Such potentials' expansions are typically 10 to 20% off measurement, and sometimes far more, and they often err on which axis expands more.", "The phonons were calculated in one supercell, of 56 atoms and with one wave vector for its electrons, and interpolated to a mesh of 8×12×16, with a correction for longer polar waves.", "A broadening of the levels by 20 meV leaves the polar phonons' part of the slope unsure by about 20%, and usually too steep.", "Fröhlich's binding, αħω, is what the field of the polar phonons alone would give a carrier at its band edge, and is only for comparison. Its mass is the square of the mean of √m over directions and over the edge's bands, a polar phonon's energy from the edge.", "A band edge's k is in the reciprocal vectors of the cell that is given.", "The gap at 300 K is the ground state's gap plus the shift, so it has that gap's error.", "The remaining notes are on the crystal's structure and ground state.", "In a wide-gap oxide of Ti, V, Nb, Ta, Mo or W, the gap in r²SCAN is typically 0 to 15% below the measured edge of absorption, by our tests."], "structure": {"cell": {"a": 11.356, "b": 6.754, "c": 5.39}, "sites": [["Ca", "4a", 0, 0, 0], ["Ca", "4c", 0.2223, 0.25, 0.4929], ["Ti", "4c", 0.4038, 0.25, 0.9351], ["O", "4c", 0.0479, 0.25, 0.7152], ["O", "4c", 0.4071, 0.25, 0.2755], ["O", "8d", 0.1633, 0.5397, 0.2802]], "relaxed_in": "r²SCAN", "starting_structure": "a guess, made by putting other elements into another crystal's structure, and relaxing or resizing it with learned potentials"}, "values": {"slope_at_300_K_meV_per_K": -0.74, "zero_point_shift_meV": -562, "shift_at_300_K_meV": -675, "change_from_0_to_300_K_meV": -113, "band_gap_at_300_K_in_r²SCAN_eV": 4.08, "by_vibrations_at_a_fixed_lattice": {"slope_at_300_K_meV_per_K": -0.67, "zero_point_shift_meV": -545, "shift_at_300_K_meV": -647}, "by_thermal_expansion": {"slope_at_300_K_meV_per_K": -0.07, "zero_point_shift_meV": -17, "shift_at_300_K_meV": -29}, "valence_edge_at_a_fixed_lattice": {"at": "the zone-boundary point k = (0.5, 0, 0.5)", "slope_at_300_K_meV_per_K": 0.36, "zero_point_shift_meV": 311, "shift_at_300_K_meV": 367}, "conduction_edge_at_a_fixed_lattice": {"at": "Γ", "slope_at_300_K_meV_per_K": -0.31, "zero_point_shift_meV": -234, "shift_at_300_K_meV": -280}, "frohlich_coupling": {"hole": 5.4, "electron": 2.9}, "frohlich_binding_meV": {"hole": 372, "electron": 198}, "frohlich_mass_m_e": {"hole": 4.1, "electron": 1.2}, "mean_electronic_permittivity": 3.3, "mean_static_permittivity": 8.3, "mean_polar_phonon_meV": 69, "mean_phonon_meV": 44, "rms_displacement_along_one_axis_pm": {"O": {"0 K": 5.8, "300 K": 8.9}, "Ca": {"0 K": 4.8, "300 K": 8.5}, "Ti": {"0 K": 4.0, "300 K": 7.4}}, "volume_change_in_a_learned_potential_percent": {"0 K": 0.94, "300 K": 1.55}, "axes_change_at_300_K_in_a_learned_potential_percent": {"a": 0.47, "b": 0.66, "c": 0.41}}, "ground_state": {"method": "r²SCAN", "program": "our DFT code", "energy_above_hull_meV_per_atom": 0, "band_gap_eV": 4.76, "magnetic_order": "none"}, "notes_on_the_results": {"notes": ["A second learned potential, PET-MAD, gives its own expansion, likewise of a structure that it relaxed, which moves the gap by −14 meV at 0 K and −21 meV at 300 K, with a slope of −0.047 meV/K.", "Halving that mesh moves the shifts at 0 and 300 K by 5 and 15 meV, and the slope by 0.07 meV/K.", "In VASP's runs for the vibrations, the gap between the wave vectors of the ground state's edges is 4.75 eV before any shift."]}, "run_times": {"this_property": ["Our DFT code, r²SCAN single point (28 atoms, 24 k-points): 15 s on 4 vCPUs (AMD EPYC).", "Our DFT code, r²SCAN single point, 7 runs (28 atoms, 108 k-points): 9 to 13 s each on 16 vCPUs (AMD EPYC), summing to 81 s.", "Our DFT code, r²SCAN DFPT permittivity and Born charges with their ground state (28 atoms, 24 k-points, further k-points of its own for the field's response): 18 s on 16 vCPUs (AMD EPYC).", "The learned potential PET-OMAD, relaxation, and quasi-harmonic phonons in supercells (28-atom unit cell): 8.2 min on 4 vCPUs (AMD EPYC).", "Our DFT code, r²SCAN single point with band energies, 7 runs (28 atoms, 24 k-points, bands at 29 k-points): 10 to 16 s each on 16 vCPUs (AMD EPYC), summing to 89 s.", "The learned potential PET-MAD, relaxation, and quasi-harmonic phonons in supercells (28-atom unit cell): 8.7 min on 4 vCPUs (Intel Xeon)."]}}